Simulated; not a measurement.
{"formula": "K2Cr3Cl2F6", "space_group": "P2_1/c", "property": "altermagnetism and spin splitting", "method": {"name": "r²SCAN+U (U = 1 eV on Cr)", "program": "dft", "known_error": "Its classing of a given order agreed with a second analysis for all 137 antiferromagnets in our tests, so it is as sure as the calculated order and structure."}, "notes": ["The remaining notes are on the crystal's structure and ground state.", "In our tests on five chlorides and bromides, the gap in r²SCAN with a U was up to 1.5 eV too narrow. We have tested no fluoride, whose gap may be several eV too narrow.", "r²SCAN+U can choose the wrong magnetic order, or give one to a crystal that really has none."], "caution": "The crystal's structure or ground state is in some doubt; see the notes after the results.", "values": {"is_altermagnet": false, "largest_spin_moment_within_a_sphere_μB": 3.09, "best_other_order_less_best_altermagnet_meV_per_magnetic_atom": -3.2}, "structure": {"cell": {"a": 6.574, "b": 11.192, "c": 7.419, "beta": 122.76}, "sites": [["K", "4e", 0.3013, 0.0491, 0.6405], ["Cr", "2a", 0, 0, 0], ["Cr", "4e", 0.1585, 0.7463, 0.2761], ["Cl", "4e", 0.3374, 0.1701, 0.0333], ["F", "4e", 0.0533, 0.5832, 0.2911], ["F", "4e", 0.1372, 0.6864, 0.0129], ["F", "4e", 0.259, 0.5924, 0.7451]], "relaxed_in": "r²SCAN+U (U = 1 eV on Cr)", "starting_structure": "a measured one from the Crystallography Open Database"}, "ground_state": {"method": "r²SCAN+U", "program": "dft", "energy_above_hull_meV_per_atom": 0, "magnetic_order": "antiferromagnetic"}, "notes_on_the_results": {"notes": ["In the calculated order, spins are parallel out to 3.71 Å, and opposed in all of the Cr2–Cr2 pairs at 5.53 Å and in all of the Cr1–Cr2 pairs at 5.57 Å. An element's sites are numbered as they come in the structure. The real crystal's pattern can be another.", "It isn't an altermagnet, since a translation takes one spin's atoms to the other's, which makes the two spins' bands the same at every k-point. Of the orders that were searched, the best altermagnet lies 3.2 meV per Cr higher. That compares the best order of each sort on the structure and k-points of the search's rougher runs, and so leaves out what each gains by relaxing.", "The remaining notes are on the crystal's structure and ground state.", "The lowest calculated mixture of competing phases rests on the fitted energy of Cr, with which that metal's compounds are usually off by 0.1 eV for each of its atoms, and seldom by over 0.3. Alloys and other metal-rich compounds of Cr are left out in r²SCAN+U, and one of them might lower the mixture."]}}